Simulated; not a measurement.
{"formula": "Ac2TiVO6", "space_group": "P2_1/c", "property": "electric field gradients and quadrupole couplings", "method": {"name": "r²SCAN+U (U = 1.4 eV on Ti and 1 eV on V)", "program": "dft", "known_error": "In our tests on 74 crystals, none a known magnet or with a U, 83 quadrupole couplings lay typically 10% from the measured ones, but small ones can be far off, and in four salts with nearly degenerate d orbitals Fe's Mössbauer splittings were mostly 1.6 to 3 times too large."}, "notes": ["The gradients are for atoms at rest. Vzz is the tensor's principal value of largest size. A coupling is the size of eQVzz/h, for the isotope's tabulated quadrupole moment Q (Stone, IAEA, INDC(NDS)-0833, 2021). A site's number counts its element's sites in the structure's order.", "We haven't compared a gradient at Ac with measurement, so the known error doesn't cover it.", "The values leave out spin–orbit coupling.", "The remaining notes are on the crystal's structure and ground state.", "In our tests on oxides, the gap in r²SCAN with a U missed measured ones by 0.5 eV on average, and was about as often too wide as too narrow.", "r²SCAN+U can choose the wrong magnetic order, or give one to a crystal that really has none."], "caution": "Some of these results are doubtful; see the notes after them.", "structure": {"cell": {"a": 5.702, "b": 5.652, "c": 9.817, "beta": 125.4}, "sites": [["Ac", "4e", 0.2472, 0.0123, 0.7502], ["Ti", "2a", 0, 0, 0], ["V", "2d", 0.5, 0, 0.5], ["O", "4e", 0.1954, 0.2402, 0.4692], ["O", "4e", 0.2273, 0.7278, 0.4696], ["O", "4e", 0.3003, 0.0051, 0.2424]], "relaxed_in": "r²SCAN+U (U = 1.4 eV on Ti and 1 eV on V)", "starting_structure": "a calculated one from the Alexandria database"}, "values": {"sites": {"Ac": {"Vzz_1e21_V_per_m2": -17.7, "asymmetry": 0.05}, "Ti": {"Vzz_1e21_V_per_m2": -0.37, "asymmetry": 0.59, "isotope": "49Ti", "quadrupole_coupling_size_MHz": 2.23, "highest_NQR_line_MHz": 0.461}, "V": {"Vzz_1e21_V_per_m2": 0.4, "asymmetry": 0.43, "isotope": "51V", "quadrupole_coupling_size_MHz": 0.497, "highest_NQR_line_MHz": 0.104}, "O1": {"Vzz_1e21_V_per_m2": 0.97, "asymmetry": 0.94, "isotope": "17O", "quadrupole_coupling_size_MHz": 0.6, "highest_NQR_line_MHz": 0.16}, "O2": {"Vzz_1e21_V_per_m2": 0.97, "asymmetry": 0.83, "isotope": "17O", "quadrupole_coupling_size_MHz": 0.599, "highest_NQR_line_MHz": 0.163}, "O3": {"Vzz_1e21_V_per_m2": -1.25, "asymmetry": 0.65, "isotope": "17O", "quadrupole_coupling_size_MHz": 0.771, "highest_NQR_line_MHz": 0.216}}}, "ground_state": {"method": "r²SCAN+U", "program": "dft", "energy_above_hull_meV_per_atom": 0, "magnetic_order": "antiferromagnetic"}, "notes_on_the_results": {"notes": ["By Löwdin's projections, V's d orbitals hold 3.54 electrons, and dxy + dx²−y² − (dxz + dyz)/2 − dz² is 0.00, with z along the axis of Vzz. These counts move charge from anions to cations, so they compare only between sites with like neighbours, and to about 0.03 electron. A positive imbalance makes Vzz more positive, but uneven p orbitals, which aren't counted, often outweigh it.", "The gradients are those of the magnetic state, whose order, uneven filling of the orbitals or slight distortion can give a site a gradient or an asymmetry that the structure's symmetry forbids. Where it makes a site's atoms differ, the largest is given. Vzz runs from −17.7 to −14.8 at Ac, from −0.37 to −0.30 at Ti, from +0.91 to +0.97 at O1, from +0.90 to +0.97 at O2 and from −1.25 to −1.18 at O3. An NQR line leaves out the hyperfine field of that order, which would split it.", "Where the asymmetry is near 1, Vzz's sign and axis say little.", "The remaining notes are on the crystal's structure and ground state.", "The lowest calculated mixture of competing phases rests on the fitted energy of V, with which that metal's compounds are usually off by 0.1 eV for each of its atoms, and seldom by over 0.3. Alloys and other metal-rich compounds of V are left out in r²SCAN+U, and one of them might lower the mixture.", "In its magnetic order, a distortion shifts atoms by up to 0.02 Å, which is averaged out in the structure that is given."]}, "run_times": {"this_property": ["r²SCAN+U single point with electric field gradients (40 atoms, 96 k-points, spin-polarised): 97 s on 16 vCPUs (Intel Xeon).", "r²SCAN+U single point (40 atoms, 96 k-points, spin-polarised): 99 s on 16 vCPUs (AMD EPYC).", "Together these used 52 vCPU-minutes."]}}